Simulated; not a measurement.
{"title": "A matched pair for the selective deposition of Ru: Ru(PhEt)(Et-chd), with pyridine as the inhibitor, on Ru(0001) and on SiO₂", "precursor": "Ru(PhEt)(Et-chd) [(1-ethyl-1,4-cyclohexadiene)(ethylbenzene)ruthenium]", "inhibitor": "pyridine", "co-reactant": "H₂ [hydrogen]", "series": ["Selective deposition: each precursor, after pyridine, on two surfaces. The first is bare Ru(0001), and the second is amorphous SiO₂ with 4.1 OH per nm²", "Selective deposition: Ru(PhEt)(Et-chd) [(1-ethyl-1,4-cyclohexadiene)(ethylbenzene)ruthenium], after each inhibitor, on two surfaces. The first is bare Ru(0001), and the second is amorphous SiO₂ with 4.1 OH per nm²"], "method": "Plane-wave PAW DFT, on periodic slabs. Learned potentials quenched any glass and proposed the poses and paths, and r²SCAN+rVV10 refined the lowest, so it gives the structures, bond lengths and charges. The other functionals' energies are single points on those structures, with hybrids only where the slab has a gap. A lower pose or path may exist, and only a few sorts of first reaction were searched. On a layer those were up to three sorts at what is left of the surface, and one attack on the inhibitor.", "known_errors": "Such calculations failed our test of whether they predict a measured selectivity. A kinetic rule, which we fixed beforehand, turned their energies into a call of growth on one surface, on the other, or with no selectivity. It was right for 22 of 50 published cases (44%), where always saying “no selectivity” is right for 25. Of the 25 selective cases it got 6 and had 3 backwards, and it called 9 of the other 25 selective. Where all the functionals agreed it was right for 19 of 38. On 24 further cases it got 11, as does that same guess. This tests the slabs, the energies and that rule together, and says nothing of any one energy's accuracy. The simpler comparisons of rates that are given here weren't tested themselves, and neither they nor the methods' agreement should be read as a forecast of whether or where a film grows. Each surface is one small, ideal patch, which is taken to stay as it is. A rate is that of the most reactive site that was found, however scarce, so a face with few such sites can seem as reactive as one with many. Steps, grain boundaries, dirt, later reactions, the precursor's decomposition in the gas and the growth of nuclei are left out, so a ratio of first steps' rates isn't a film's selectivity. This method's transition states missed our check against measurements: r²SCAN+rVV10 put 18 of 19, mostly of small molecules on silicon and metals, lower against the gas than experiments do, and was off by 0.38 eV on average (76% of their mean size, or 3.7 decades in a rate at 250 °C), and rev-vdW-DF2 by 0.30 eV (59%). A second check judged r²SCAN+rVV10's mean errors by pass marks that we fixed beforehand. Its measurements are mostly of small molecules, and its desorptions mostly of weakly bound ones, near 200 K. The 55 free-energy barriers to desorption from metals were 22% off, mostly too high, which passes, but is no better than guessing one value for all (rev-vdW-DF2 was 30% off, mostly too low, and misses). Without Au and Ag r²SCAN+rVV10's error is 32%, which would miss. The 31 on bare oxides and graphite were 18% off, which passes (rev-vdW-DF2 was 29% off, and misses). The 20 prefactors of desorption were 1.5 decades off, mostly too high, which only just passes, but is no better than guessing one value for all. The 16 free-energy barriers to a first reaction on metals were 26% off, mostly too low, which misses (rev-vdW-DF2 was 26% off, mostly too low, and misses). The 14 free-energy barriers to a layer's decomposition on metals were 51% off, mostly too high, which misses, and is no better than guessing one value for all (rev-vdW-DF2 was 50% off, and misses). The worst was four times too high, in a perfect layer that left its fragments no free site, and 3 more layers gave no value. The 10 chances that a precursor reacts at a collision were 4.2 decades off, too high in 8, which misses, and is no better than guessing one value for all (rev-vdW-DF2 was 4.0 decades off, too high in 8, and misses). About half of those references are our estimates from the dose that saturates a face, whereas the calculation is for its best site. The 12 chances that H₂ or CH₄ reacts at a collision with a metal were 1.6 decades off, too high in 12, which passes (rev-vdW-DF2 was 1.0 decades off, too high in 10, and passes). The 43 full layers' densities were 27% off, which misses. On metals the outcome was right for 42 of 43 molecules that react on heating, and 18 of 27 that leave whole, which misses. Another 5 of its slowest cases hadn't ended. No rate was checked for a precursor of Mo, Ru or Hf, on a native oxide, or for any precursor on a layer. The SiO₂ slab isn't in its lowest form. The values here count from the slab as it was prepared, unless they say otherwise.", "definitions": "Energies are electronic ones, in eV, with no zero-point term. A binding energy, a top and a reaction energy count from the surface and the molecule apart, and are negative where they lie lower. A reaction's top is its highest saddle, or what stands in for one, and its products may lie higher still. Its barrier is that top above the whole molecule's bound state, as it's given. No barrier was searched between that state and the gas or a path's start, so the desorption barrier is taken as the binding's size. A reaction's values are those of the site where its path was followed, and its product may lie lower at another. A table of the fastest reaction's rates takes each method's own fastest at each temperature. But on a layer each reaction's way in from the gas was followed too, and gives the top where it's the harder step. A layer's loss counts from the intact layer, with any co-reactant apart. It's that of one of the better-held molecules, so a weaker one may go sooner, and the last ones later. A method that has no value for it is given r²SCAN+rVV10's in the fates. Those and the uptakes are a freshly dosed layer's, before any co-reactant. A star marks what is bound to the surface, and ·H a molecule or ligand that has taken up a hydrogen.", "rates": {"about": "Rates are by transition-state theory, from each named method's energies on r²SCAN+rVV10's structures, with a value for each temperature. The spread is the range of the methods' logarithms. rev-vdW-DF2 and optB88-vdW are close kin, so their agreement shows little. Gases are ideal, with their translation, rigid rotation, symmetry number and spin. Calculated vibrations are r²SCAN+rVV10's harmonic ones, of the whole molecule and of the surface's light atoms that it engages. A small imaginary one counts as real, and any under 50 cm⁻¹ is raised to that. Estimated vibrations come from a rule of ours, which turns a gas's rigid motions into soft vibrations and is fitted to calculated ones, so their prefactors are only typical ones. On 919 calculated states, most of them outside that fit, it misses the free energy's thermal part by 12% on average (about 13-fold in a rate at 280 °C), and by far more with bulky ligands, so it's shifted to match a like calculated state where there is one. For a bulky precursor that is bonded or reacting on an insulator's layer, that shift instead comes from fits of ours to how tightly its structure is held, made on about 4,000 calculated states. With each face left out in turn, they miss those states' thermal part by 5% on average (about threefold in a rate at 250 °C). They're less sure in the most crowded states, and at a top that is no saddle. On a conductor's layer the same fits are used, and are less sure, since they were made on insulators. They're corrected there by half of their mean miss on the clean face, for that precursor or else for others. Every site is taken to cover 0.2 nm², to match the calculated one, to ignore its neighbours and to trap each molecule that strikes it while it's empty. Desorption follows from that by detailed balance. “At once” marks a constant over kT/h, about 10¹³ s⁻¹, where this theory fails and no spread is given. A reaction's rate is how fast an unreacted site is converted for good, if that were its only reaction. A product can fall back until its by-product leaves, or until a further step uses it up, which is assumed to take a second. Only the time that a site spends unreacted is counted, so a rate can exceed that step's. A layer's group that leaves as a molecule counts as lost only once it's in the gas. An H atom that splits off an arriving molecule on a metal is assumed not to return. The rate includes the wait for a molecule, so it can't exceed the collisions, and methods that all reach that limit may still differ on the barrier. Tunnelling, other conformers and a weakly bound molecule's free gliding are left out, so the spread isn't the whole error. These are single steps on an ideal face, and not rates of growth.", "celsius": [150, 250, 350], "pressures_Pa": {"precursor": 10, "inhibitor": 100, "co-reactant": 100}}, "surfaces": {"Ru(0001)": {"is": "bare Ru(0001)", "work_function_eV": {"r²SCAN+rVV10": 5.15}}, "SiO₂": {"is": "amorphous SiO₂ with 4.1 OH per nm²", "note": "This is one patch of 1.5 nm² of one glass, whose sites differ from each other and from other patches'. It has strained small rings, and hollows about 5 Å deep.", "its_form_here": "These are the values of another form of the surface, 0.02 eV below the prepared one in r²SCAN+rVV10, to which it relaxed once a molecule was taken off.", "slab's_band_edges_from_the_vacuum_eV": {"r²SCAN+rVV10": {"highest_filled": -7.92, "lowest_empty": -1.73}, "HSE06-D3(BJ)": {"highest_filled": -8.86, "lowest_empty": -1.54}}}}, "precursor_on_the_clean_surfaces": {"Ru(0001)": {"cell": "1.01 nm², 64 atoms before the gas, 3×3 k-points and 510 eV", "doubts": ["Some of these results are doubtful; see the notes after them."], "whole_molecule": {"shortest_distances_Å": {"its Ru to the face's Ru": 2.38, "its C to the face's Ru": 2.14}, "its_most_stretched_bond": "Ru–C, by 91%", "bader_charge_of_the_bound_molecule_e": -0.54, "binding_energy_eV": {"r²SCAN+rVV10": -3.4, "rev-vdW-DF2": -2.82, "optB88-vdW": -2.79, "spread": "0.61 eV (18%)"}, "vibrations": "calculated", "desorption": {"log10_prefactor_per_second_at_250_C": 18.6, "log10_rate_constant_per_second": {"r²SCAN+rVV10": [-23.3, -15.2, -9.8], "rev-vdW-DF2": [-16.3, -9.6, -5.1], "optB88-vdW": [-16.0, -9.3, -4.9], "spread": [7.3, 5.9, 4.9]}}}, "fastest_reaction_by_r²SCAN+rVV10_at_250_C": {"equation": "Ru(PhEt)(Et-chd) → Ru(PhEt)* + Et-chd*", "doubts": ["Some of these results are doubtful; see the notes after them."], "sort": "scission of its Ru–Et-chd bond", "lengths_at_its_top_Å": {"Ru–C, parting": 2.86}, "bader_charge_of_the_gas's_atoms_at_its_end_e": -0.43, "reaction_energy_eV": {"r²SCAN+rVV10": -4.92, "rev-vdW-DF2": -4.2, "optB88-vdW": -4.24, "spread": "0.72 eV (15%)"}, "vibrations": "calculated", "log10_prefactor_per_second_at_250_C": 14.5, "notes_on_the_results": {"doubts": ["Its saddle is that of one stage of the reaction, and wasn't joined to the reactants and the product, so a higher one may lie on the way.", "On its path the molecule comes near its periodic image, so the values include that contact."]}}, "notes_on_the_results": {"doubts": ["The bound molecule comes within 2.3 Å of its periodic image, so its energy includes that contact.", "The bound molecule has a bond far longer than in the gas (Ru–C, by 91%), so it's only loosely called whole. Its binding, and the barriers that count from it, are those of a molecule that has already opened or partly come apart."]}}}, "inhibitor_on_the_clean_surfaces": {"Ru(0001)": {"cell": "1.01 nm², 64 atoms before the gas, 3×3 k-points and 510 eV", "whole_molecule": {"shortest_distances_Å": {"its N to the face's Ru": 2.08, "its C to the face's Ru": 2.15}, "its_most_stretched_bond": "C–N, by 4%", "bader_charge_of_the_bound_molecule_e": -0.53, "binding_energy_eV": {"r²SCAN+rVV10": -2.79, "rev-vdW-DF2": -2.39, "optB88-vdW": -2.14, "spread": "0.65 eV (23%)"}, "vibrations": "calculated", "desorption": {"log10_prefactor_per_second_at_250_C": 17.9, "log10_rate_constant_per_second": {"r²SCAN+rVV10": [-15.4, -9.0, -4.7], "rev-vdW-DF2": [-10.6, -5.1, -1.4], "optB88-vdW": [-7.6, -2.7, 0.6], "spread": [7.8, 6.3, 5.3]}}}, "fastest_reaction_by_r²SCAN+rVV10_at_250_C": {"equation": "pyridine → C₅H₄N* + H*, by C–H scission", "doubts": ["Some of these results are doubtful; see the notes after them."], "sort": "scission of one of its C–H bonds", "lengths_at_its_top_Å": {"C–H, parting": 1.62}, "bader_charge_of_the_gas's_atoms_at_its_end_e": -0.96, "reaction_energy_eV": {"r²SCAN+rVV10": -2.65, "rev-vdW-DF2": -2.24, "optB88-vdW": -1.93, "spread": "0.72 eV (27%)"}, "vibrations": "calculated", "log10_prefactor_per_second_at_250_C": 12.8, "notes_on_the_results": {"doubts": ["By r²SCAN+rVV10 at 250 °C its H could return within a second, so its rate holds only if that H is carried off."]}}}, "SiO₂": {"cell": "1.45 nm², 101 atoms before the gas, 1×1 k-points and 540 eV", "whole_molecule": {"shortest_distances_Å": {"its N to the face's H": 1.55}, "bader_charge_of_the_bound_molecule_e": 0.1, "binding_energy_eV": {"r²SCAN+rVV10": -1.17, "rev-vdW-DF2": -1.15, "optB88-vdW": -1.32, "HSE06-D3(BJ)": -1.28, "ωB97M-V": -1.12, "spread": "0.20 eV (17%)"}, "vibrations": "calculated", "desorption": {"log10_prefactor_per_second_at_250_C": 16.7, "log10_rate_constant_per_second": {"r²SCAN+rVV10": [3.8, 6.3, 7.9], "rev-vdW-DF2": [4.1, 6.5, 8.1], "optB88-vdW": [2.1, 4.9, 6.8], "HSE06-D3(BJ)": [2.5, 5.3, 7.1], "ωB97M-V": [4.4, 6.7, 8.3], "spread": [2.3, 1.8, 1.5]}}}, "reactions": "None was found, of the sorts that are searched."}}, "inhibitor_layers": {"Ru(0001)": {"form": "a layer of C₅H₄N from pyridine, held by C–Ru and N–Ru bonds (pyridine → C₅H₄N* + ½ H₂)", "molecules_in_the_cell": 8, "molecules_per_nm2": 5.1, "height_Å": 5.2, "bonds_to_the_face": {"N–Ru": {"for_each_molecule": 1.2, "mean_Å": 2.16}, "C–Ru": {"for_each_molecule": 1.4, "mean_Å": 2.13}}, "share_of_the_face_hidden_from_above": 0.98, "widest_opening_from_above_Å": 0.4, "widest_opening_with_one_missing_Å": 1.7, "energy_of_adding_the_first_eV": {"r²SCAN+rVV10": -1.98, "rev-vdW-DF2": -1.7, "optB88-vdW": -1.46, "spread": "0.52 eV (26%)"}}, "SiO₂": {"form": "a layer of whole pyridine molecules (pyridine → pyridine*)", "doubts": ["Some of these results are doubtful; see the notes after them."], "molecules_in_the_cell": 3, "molecules_per_nm2": 2.1, "height_Å": 2.8, "hydrogen_bonds": {"the face's O–H to its N": {"for_each_molecule": 1.0, "mean_Å": 1.63}}, "share_of_the_face_hidden_from_above": 0.55, "widest_opening_from_above_Å": 5.6, "widest_opening_with_one_missing_Å": 5.7, "face's_protons_left_in_the_cell": {"O–H": 6}, "energy_of_adding_the_first_eV": {"r²SCAN+rVV10": -1.17, "rev-vdW-DF2": -1.15, "optB88-vdW": -1.32, "HSE06-D3(BJ)": -1.28, "ωB97M-V": -1.12, "spread": "0.20 eV (17%)"}, "notes_on_the_results": {"doubts": ["By r²SCAN+rVV10 this form wouldn't be taken up in 100 s at 100 Pa and then stay for a second, between 100 and 300 °C, so the layer may not form.", "The layer that we call full hides 55% of the face, not counting the face's own groups, and has an opening 5.6 Å wide. One more molecule can be added, and only our criterion on its energy stops the layer there."]}}}, "precursor_on_a_full_layer": {"Ru(0001)": {"cell": "1.57 nm², with 180 atoms in the slab and its layer, 2×2 k-points and a cutoff of 510 eV", "whole_molecule": {"shortest_distances_Å": {"its H to an inhibitor's H": 2.11}, "height_of_its_Ru_above_the_undisturbed_layer's_highest_heavy_atom_Å": 3.5, "bader_charge_of_the_bound_molecule_e": 0.01, "binding_energy_eV": {"r²SCAN+rVV10": -0.73, "rev-vdW-DF2": -0.6, "optB88-vdW": -0.86, "spread": "0.26 eV (36%)"}, "vibrations": "estimated", "desorption": {"log10_rate_constant_per_second": {"r²SCAN+rVV10": [11.8, "at once", "at once"], "rev-vdW-DF2": ["at once", "at once", "at once"], "optB88-vdW": [10.1, 11.9, 13.0]}}}}, "SiO₂": "It wasn't calculated, since this layer isn't shown to stay at any of these temperatures, by any of the methods."}, "precursor_on_a_layer_with_one_molecule_missing": {"Ru(0001)": {"cell": "1.57 nm², with 170 atoms in the slab and its layer, 2×2 k-points and a cutoff of 510 eV", "whole_molecule": {"shortest_distances_Å": {"its H to an inhibitor's H": 2.19}, "height_of_its_Ru_above_the_undisturbed_layer's_highest_heavy_atom_Å": 3.6, "bader_charge_of_the_bound_molecule_e": 0.0, "binding_energy_eV": {"r²SCAN+rVV10": -0.64, "rev-vdW-DF2": -0.54, "optB88-vdW": -0.78, "spread": "0.24 eV (38%)"}, "vibrations": "estimated", "desorption": {"log10_rate_constant_per_second": {"r²SCAN+rVV10": [12.8, "at once", "at once"], "rev-vdW-DF2": ["at once", "at once", "at once"], "optB88-vdW": [11.2, 12.7, "at once"]}}}, "fastest_reaction_by_r²SCAN+rVV10_at_250_C": {"doubts": ["Its way in between the inhibitors wasn't followed all the way from the gas, and may have a higher point.", "Some of these results are doubtful; see the notes after them."], "sort": "an attack at a lone pair of the inhibitor's N", "lengths_at_its_top_Å": {"Ru–C, parting": 2.73, "Ru–N, forming": 2.06}, "reaction_energy_with_the_by_product_in_the_gas_eV": {"r²SCAN+rVV10": 0.51, "rev-vdW-DF2": 0.51, "optB88-vdW": 0.4, "spread": "0.11 eV (22%)"}, "vibrations": "estimated", "log10_prefactor_per_second_at_250_C": 11.9, "notes_on_the_results": {"doubts": ["A constrained structure stands in for its transition state, so its rate is rough.", "Its top is a structure with its bonds held at the far end of the learned potential's path, which was still rising there.", "In the learned potential its products didn't keep the equation's bonds while they lay together on the surface, so only their energy apart is given.", "The search met a form of the layer that lies 0.22 eV below the one that it was given, and its energies count from that.", "Other bonds changed too, or an inhibitor was pushed up, and the energies include that."]}}, "notes_on_the_results": {"doubts": ["The search met a form of the layer that lies 0.22 eV below the one that it was given, and its energies count from that."]}}, "SiO₂": "It wasn't calculated, since this layer isn't shown to stay at any of these temperatures, by any of the methods."}, "comparison": {"about": "These are calculated steps on ideal slabs, and no forecast of whether or where a film grows, even where the methods agree. A rule that we built on such steps called 22 of 50 published cases of selective deposition rightly (44%), where always saying “no selectivity” gets 25. What follows comes from the same states as the rates above. The precursor's uptake is how often an empty site gains it for at least a second. Where the bound molecule stays that long, every collision is assumed to count, less any that a calculated saddle before that state turns back. Otherwise it's the collisions times the chance of its likeliest reaction that leaves its central atom there. It has a range where a product can fall back or carry that atom off, or where the whole molecule, if it ignored its neighbours, would fill most sites but leaves within a second, as the further step that uses that state up takes a second or no time. Where r²SCAN+rVV10 has a by-product leave within that second, its calculated exit is the further step, and gives no range. By our own criterion the inhibitor stays where a lone molecule takes the layer's form within 100 s at 100 Pa, and then can't return to the gas within a second. A form that loses an H to a metal, or an acidic one to a bare metallic nitride's N or a metal's adsorbed O (whose hop to the metal is assumed), stays instead unless it's over 0.2 eV uphill in free energy, with that H adsorbed or gone as H₂ at 0.1 Pa, and always where we lack the H's energy. The layer is then taken to be complete, unless heat removes one of its molecules, or takes one over the top of a scission on a metal (other than a β hydrogen's), within a second, which may only thin it, and the precursor then has no rate. Nor has it where a form that wouldn't last crosses such a top, or loses one of two fragments other than H, sooner than it returns to the gas. Otherwise, where no form stays the surface is taken to be clean, though a few molecules may still break there, and where only another form does, whose layer wasn't calculated, the precursor has no rate. A layer is full by our own cut-off on what a further molecule gains, and a missing molecule's site is as it was before the inhibitor came. Further bonds, cross-links and reactions of a molecule's leftover ligands are left out, and only a few sorts of loss were searched. A form that has given off a by-product is assumed not to return, though on a hydroxylated oxide it might, by taking a neighbouring OH's proton.", "the_inhibitor's_fate": {"Ru(0001)": {"note": "These leave out its decomposition, which has no calculated rate.", "r²SCAN+rVV10": ["stays unless it decomposes", "stays unless it decomposes", "stays unless it decomposes"], "rev-vdW-DF2": ["stays unless it decomposes", "stays unless it decomposes", "stays unless it decomposes"], "optB88-vdW": ["stays unless it decomposes", "stays unless it decomposes", "stays unless it decomposes"]}, "SiO₂": {"r²SCAN+rVV10": ["doesn't stay", "doesn't stay", "doesn't stay"], "rev-vdW-DF2": ["doesn't stay", "doesn't stay", "doesn't stay"], "optB88-vdW": ["doesn't stay", "doesn't stay", "doesn't stay"], "HSE06-D3(BJ)": ["doesn't stay", "doesn't stay", "doesn't stay"], "ωB97M-V": ["doesn't stay", "doesn't stay", "doesn't stay"]}}, "log10_of_the_precursor's_uptake_on_Ru(0001)_over_that_on_SiO₂": {"without the inhibitor": {"r²SCAN+rVV10": ["0.0 to 4.4", "0.2 to 7.4", "0.9 to 8.5"], "rev-vdW-DF2": ["0.5 to 6.6", "1.4 to 9.2", "2.1 to 9.3"], "optB88-vdW": [0.9, "0.0 to 4.6", "0.0 to 5.8"], "spread": [5.7, 4.6, 3.5]}}, "at_250_C": {"the inhibitor": "By r²SCAN+rVV10, on Ru(0001) the inhibitor stays unless it decomposes, and on SiO₂ it doesn't stay. On Ru(0001) no rate is given for the layer's loss by heat or H₂. The film's own surface is like Ru(0001), so in this model further doses of the inhibitor would fare on the film as they do there.", "without the inhibitor": "By r²SCAN+rVV10, on Ru(0001) the precursor binds by 3.4 eV and stays, and is assumed to be taken up at every collision, which is an upper limit, as any barrier on its way in is left out. On Ru(0001) its bound state already has a bond far longer than in the gas, and so is partly reacted. On SiO₂ the precursor is taken up by reacting (O–H* + Ru(PhEt)(Et-chd) → O–Ru(PhEt)(Et-chd·H)*), at very roughly 10^-3 s⁻¹, or at very roughly 10^4 s⁻¹ if that product, which can fall back, is used up at once. On SiO₂ the top is approximate, so the rate is rough. On SiO₂ part of that reaction's way has no calculated top, so the rate may be too high. On SiO₂ that reaction may have an easier way than the one that is given, so the rate may be too low. Its calculated uptake is left undecided between the two by r²SCAN+rVV10 and optB88-vdW, but at least tenfold faster on Ru(0001) by rev-vdW-DF2."}}, "run_times": {"about": "Measured hours of all the calculations that this pair draws on, most of which other records share. A card is a GPU.", "programs": ["dft", "dft", "PET-MAD-S 1.6.0", "simple-dftd3 1.7"], "r²SCAN+rVV10": {"core_hours": 1665.18, "card_hours": 0.61}, "rev-vdW-DF2": {"core_hours": 161.64}, "optB88-vdW": {"core_hours": 154.84}, "HSE06-D3(BJ)": {"core_hours": 0.1, "card_hours": 0.17}, "ωB97M-V": {"core_hours": 0.21, "card_hours": 0.45}, "searches, and other runs": {"core_hours": 570.82, "card_hours": 0.25}}}